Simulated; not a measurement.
{"material": "amorphous Zr₉₂Al₈ oxynitride with 41% N", "family": "amorphous high-κ oxides", "design": {"base": "Zr", "second": "Al", "second_percent": 8, "third": null, "third_percent": 0, "fourth": null, "fourth_percent": 0, "nitrogen": 41}, "nominal_atomic_percent": {"Al": 3.05, "N": 25.39, "O": 36.54, "Zr": 35.03}, "method": "One cell of this glass, which learned potentials quenched from the melt and DFT then relaxed. One cell's values scatter about the glass's. Springs kept the hot anions from pairing. So fast a quench leaves more disorder than a real glass has, and the composition may really crystallise or unmix. VASP then calculated the cells in r²SCAN+rVV10 at one k-point, without spin. A cell counts as relaxed if no force is over 0.15 eV/Å. A learned potential proposes how the ions follow a strain or a field, and directions in which it slides are pinned. That can leave one cell's modulus a fifth too high. The moduli are Voigt's averages, an upper bound. Neighbours are counted within 1.32 times the cation's usual distance to its three nearest anions, and their means are over the cations. The mean bond length averages each kind of bond's median. The formation energy is from the elements' crystals and molecules, whose runs had their own cutoff and k-meshes, with no correction. The electrons' responses are plain r²SCAN's. The spectrum is of independent electrons on a finer mesh, with the empty bands raised by HSE06's shift. Tauc's line is fitted where α is 30,000 to 200,000 per cm, and no gap is given where it ends well below the cells' lowest transitions. The index is at 633 nm, from ε∞ in a finite field, with that spectrum's dispersion.", "check_against_measurements": {"summary": "Against measurements on dense films and bulk glasses of oxides and oxynitrides, this method's mean error, and its root-mean-square error in a change, were: density 1% low and 5% (45 cases); Young's modulus 18% low and 21% (29 cases); index 1% high and 3% (34 cases); dielectric constant κ 3% low and 37% (76 cases); Tauc gap 13% low and 23% (31 cases, and 1 with no value). Over amorphous materials of all sorts, they were 1% high and 2% for 50 bond lengths, and 1% high and 13% for 53 coordination numbers. No formation energy or thermal conductivity was compared.", "properties": {"density": {"bar": "met", "least_change_taken_as_resolved": "12%"}, "Young's modulus": {"bar": "missed, with an error in a change of 21% (23% among films), against a bar of 11% and 64% for predicting no change", "least_change_taken_as_resolved": "26%"}, "refractive index": {"bar": "missed, with an error in a change of 4.1% among films, against a bar of 3.5% and 19% for predicting no change", "least_change_taken_as_resolved": "7%"}, "dielectric constant κ": {"bar": "missed, with an error in a change of 37% (45% among films), against a bar of 15% and 90% for predicting no change", "least_change_taken_as_resolved": "57%"}, "Tauc gap": {"bar": "missed, with an error in a change of 23%, against a bar of 9% and 39% for predicting no change", "least_change_taken_as_resolved": "26%"}, "mean bond length": {"bar": "missed, with an error in a change of 2.7% among films, against a bar of 2% and 22% for predicting no change", "least_change_taken_as_resolved": "4%"}, "mean coordination number": {"bar": "missed, with an error in a change of 13% (15% among films), against a bar of 10% and 69% for predicting no change", "least_change_taken_as_resolved": "17%"}}}, "known_limit": "In the comparison with measurements, five of nine films with much La or Zr had a calculated κ of 1.6 to 1.8 times the measured one, though two of LaLuO₃ had a third too little. So a rise in κ that comes from adding either may not be real.", "atoms_in_the_cell": {"Al": 3, "N": 25, "O": 35, "Zr": 34}, "density_g_per_cm3": 5.442, "youngs_modulus_gpa": 161.896, "mean_coordination": 5.892, "mean_bond_length_angstrom": 2.137, "formation_energy_ev_per_atom": -2.761, "bulk_modulus_gpa": 138.475, "shear_modulus_gpa": 62.022, "failures": [], "structure_from_the_learned_potential": {"cubic_cell_side_angstrom": 10.784, "positions_angstrom": {"Al": [[5.145, 5.574, 5.806], [5.393, 8.662, 8.801], [8.412, 2.651, 2.03]], "N": [[0.585, 1.899, 6.693], [2.728, 4.549, 9.568], [4.062, 8.676, 2.396], [2.328, 7.069, 0.492], [2.797, 1.431, 9.634], [1.492, 3.862, 1.534], [9.886, 6.651, 8.84], [1.822, 6.269, 3.2], [4.812, 6.14, 1.413], [5.924, 9.635, 4.434], [6.745, 7.379, 7.955], [10.315, 6.007, 0.759], [2.617, 0.716, 1.872], [2.752, 10.408, 7.399], [7.209, 6.185, 2.747], [4.541, 7.024, 9.284], [8.436, 3.231, 0.262], [3.659, 1.729, 4.337], [8.72, 7.099, 5.883], [6.449, 8.882, 10.362], [6.503, 4.342, 5.375], [0.718, 7.121, 5.754], [9.296, 4.323, 5.933], [7.596, 6.135, 10.664], [8.814, 1.47, 5.496]], "O": [[0.32, 9.044, 3.027], [1.22, 3.917, 4.332], [1.189, 9.441, 0.439], [10.478, 1.353, 1.052], [0.783, 1.278, 3.823], [1.726, 7.98, 8.535], [8.102, 0.671, 10.389], [3.309, 2.196, 7.104], [8.468, 9.505, 7.764], [4.026, 4.797, 4.63], [0.339, 9.794, 6.044], [7.69, 4.236, 8.422], [4.723, 5.106, 7.456], [3.949, 9.613, 9.732], [5.579, 9.831, 7.472], [9.438, 8.531, 0.131], [2.692, 9.763, 4.72], [5.686, 3.92, 10.262], [0.039, 0.123, 8.902], [5.387, 0.499, 1.878], [6.034, 2.108, 7.734], [7.453, 8.889, 2.25], [8.162, 0.911, 2.414], [9.497, 3.603, 3.104], [3.379, 6.975, 6.251], [6.755, 3.297, 2.541], [9.694, 6.678, 3.37], [8.597, 9.66, 5.187], [6.328, 1.729, 4.983], [4.078, 3.226, 1.887], [10.753, 3.396, 9.311], [8.666, 1.789, 8.192], [5.548, 1.037, 10.091], [6.037, 6.993, 5.13], [1.495, 4.894, 7.084]], "Zr": [[2.194, 0.929, 5.824], [4.217, 10.539, 3.524], [8.211, 8.133, 9.242], [10.226, 5.934, 6.929], [9.921, 1.635, 9.956], [9.719, 0.254, 6.984], [8.636, 7.181, 1.575], [8.044, 5.606, 4.64], [2.252, 2.559, 2.987], [10.117, 8.26, 4.765], [3.0, 6.146, 8.341], [0.433, 7.535, 10.321], [5.869, 7.809, 3.195], [0.698, 0.048, 2.043], [2.164, 5.61, 5.109], [0.2, 5.023, 2.517], [6.942, 10.408, 0.809], [2.068, 8.014, 2.365], [9.283, 4.893, 10.06], [7.518, 0.304, 4.2], [4.354, 7.863, 0.364], [6.139, 5.594, 8.862], [5.291, 3.147, 4.023], [1.856, 3.078, 8.347], [2.995, 5.012, 0.777], [4.013, 1.581, 0.599], [4.481, 0.799, 8.159], [7.036, 8.606, 6.276], [7.555, 2.899, 6.5], [2.113, 8.67, 6.428], [6.412, 4.925, 1.224], [10.384, 2.766, 5.087], [2.02, 10.278, 9.39], [7.029, 2.413, 9.561]]}}, "structure_relaxed_by_dft": {"cubic_cell_side_angstrom": 10.769, "positions_angstrom": {"Al": [[5.108, 5.58, 5.81], [5.387, 8.641, 8.77], [8.42, 2.628, 2.016]], "N": [[0.568, 1.891, 6.682], [2.734, 4.535, 9.567], [4.04, 8.688, 2.385], [2.329, 7.071, 0.469], [2.792, 1.425, 9.628], [1.5, 3.851, 1.516], [9.866, 6.635, 8.825], [1.827, 6.272, 3.176], [4.838, 6.163, 1.414], [5.919, 9.605, 4.433], [6.724, 7.358, 7.946], [10.303, 6.014, 0.752], [2.622, 0.736, 1.879], [2.736, 10.391, 7.396], [7.206, 6.174, 2.736], [4.527, 7.016, 9.271], [8.412, 3.236, 0.26], [3.654, 1.736, 4.354], [8.712, 7.086, 5.873], [6.423, 8.853, 10.357], [6.474, 4.332, 5.392], [0.731, 7.114, 5.761], [9.262, 4.314, 5.914], [7.596, 6.133, 10.645], [8.794, 1.448, 5.487]], "O": [[0.281, 9.04, 3.006], [1.184, 3.936, 4.312], [1.188, 9.432, 0.461], [10.467, 1.387, 1.058], [0.786, 1.288, 3.825], [1.72, 7.968, 8.518], [8.089, 0.676, 10.374], [3.294, 2.179, 7.099], [8.447, 9.489, 7.752], [4.017, 4.793, 4.616], [0.355, 9.78, 6.035], [7.662, 4.219, 8.41], [4.703, 5.091, 7.458], [3.963, 9.624, 9.68], [5.574, 9.807, 7.45], [9.42, 8.537, 0.123], [2.694, 9.754, 4.719], [5.659, 3.897, 10.268], [0.034, 0.111, 8.907], [5.385, 0.547, 1.908], [6.019, 2.08, 7.734], [7.416, 8.87, 2.237], [8.177, 0.884, 2.381], [9.501, 3.573, 3.084], [3.414, 6.95, 6.218], [6.786, 3.285, 2.554], [9.676, 6.642, 3.376], [8.602, 9.647, 5.173], [6.336, 1.718, 4.95], [4.086, 3.264, 1.939], [10.74, 3.386, 9.3], [8.653, 1.788, 8.181], [5.542, 1.019, 10.111], [6.046, 6.963, 5.118], [1.508, 4.882, 7.075]], "Zr": [[2.174, 0.921, 5.822], [4.214, 10.536, 3.529], [8.182, 8.111, 9.233], [10.208, 5.919, 6.916], [9.907, 1.629, 9.944], [9.711, 0.24, 6.978], [8.627, 7.193, 1.575], [8.012, 5.581, 4.635], [2.261, 2.573, 2.995], [10.117, 8.248, 4.754], [2.991, 6.128, 8.329], [0.429, 7.545, 10.292], [5.84, 7.766, 3.185], [0.686, 0.07, 2.055], [2.165, 5.602, 5.081], [0.203, 5.012, 2.507], [6.906, 10.42, 0.8], [2.056, 8.031, 2.327], [9.279, 4.889, 10.041], [7.511, 0.284, 4.17], [4.398, 7.884, 0.355], [6.115, 5.571, 8.859], [5.281, 3.144, 4.016], [1.863, 3.059, 8.341], [2.993, 5.037, 0.782], [4.004, 1.632, 0.603], [4.476, 0.764, 8.159], [7.037, 8.595, 6.259], [7.524, 2.871, 6.496], [2.135, 8.65, 6.417], [6.431, 4.906, 1.231], [10.343, 2.748, 5.06], [2.014, 10.263, 9.388], [7.014, 2.399, 9.555]]}}, "run_times": ["melt and quench on the learned potential PET-MAD-S 1.6 (with VASP's single points, to correct its pressure), 6 runs (97 to 100 atoms): 6,490 to 10,380 s each on 4 vCPUs (AMD EPYC).", "r²SCAN+rVV10 relaxation in VASP, 6 runs (97 to 100 atoms): 478 to 1,102 s each on 16 vCPUs (AMD EPYC, Intel Xeon).", "r²SCAN response to a field in VASP, 4 runs (97 to 100 atoms): 1,044 to 2,534 s each on 16 vCPUs (AMD EPYC, Intel Xeon).", "r²SCAN+rVV10 force constants in VASP, 4 runs (97 to 100 atoms): 469 to 1,077 s each on 16 vCPUs (AMD EPYC, Intel Xeon).", "r²SCAN+rVV10 elastic constants in VASP, 6 runs (97 to 100 atoms): 580 to 1,134 s each on 16 vCPUs (AMD EPYC, Intel Xeon).", "HSE06 levels in VASP, 4 runs (97 to 100 atoms): 178 to 297 s each on 16 vCPUs (AMD EPYC, Intel Xeon).", "r²SCAN optical spectrum in VASP, 4 runs (97 to 100 atoms): 522 to 1,133 s each on 16 vCPUs (AMD EPYC, Intel Xeon)."]}